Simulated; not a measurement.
{"formula": "InP", "space_group": "F-43m", "property": "the optical frequencies, with the atoms that move in each", "method": {"name": "lattice dynamics at Γ, starting from the crystal as relaxed in SCAN", "program": "VASP 6.6.1", "run_in": "SCAN", "as_run": ["VASP calculated the vibrations at Γ from displacements in SCAN, for the relaxed crystal."], "in_general": "The harmonic frequencies at the zone centre of the primitive cell are calculated in the ground state's own method and magnetic order, for a metal or an insulator. They leave out the longitudinal shift, anharmonicity and the rest of the zone, so they can't show that a crystal is stable. Against 15 or more crystals' measurements, r²SCAN's and HSE06's highest frequency was typically 2 or 3% off, more if soft. Our DFT code gives the force constants, or VASP the forces on displaced atoms, from which our own scripts take them. The scripts impose the crystal's symmetry and the acoustic sum rule, and find the modes."}, "notes": ["VASP calculated the vibrations at Γ from displacements in SCAN, for the relaxed crystal."], "values": {"lowest_optical_vibration_at_Γ_in_cm⁻¹": 299, "highest_vibration_at_Γ_without_the_longitudinal_shift_in_cm⁻¹": 299}, "structure": {"cell": {"a": 5.892}, "sites": [["In", "4a", 0, 0, 0], ["P", "4c", 0.25, 0.25, 0.25]], "relaxed_in": "SCAN", "starting_structure": "a measured one from the Crystallography Open Database"}, "notes_on_the_results": {"notes": ["Optical vibrations at Γ in cm⁻¹: 299 (×3). Its kinetic energy is 79% P and 21% In. In a polar crystal these are the transverse frequencies.", "Each element's frequency in cm⁻¹, if one of its atoms moved in every primitive cell, all in step, with the other atoms held, as a root mean square over sites and directions: In 138 and P 265. The root mean square of all the frequencies at Γ, with the three acoustic ones as zero, is 211 cm⁻¹."]}, "run_times": {"this_calculation": ["VASP, SCAN forces in one displaced cell for Γ phonons, 4 runs (2 atoms, 432 k-points): 33 to 47 s each on 16 vCPUs, summing to 2.6 min."]}}